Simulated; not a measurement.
{"formula": "Li2MgMn3O8", "space_group": "P4_332", "property": "orbital make-up of the electronic states", "method": {"name": "r²SCAN+U (U = 1.7 eV on Mn), with Löwdin's projections of the states", "program": "our DFT code", "known_error": "In our tests on eleven compounds of Cr to Ni, VASP's U, which acts on other orbitals than our DFT code's, gave the d states 1 to 9 points more of the valence edge, in one made the lowest empty state another band's, and moved the d states' centre up by up to 0.4 eV and the anion's p down by up to 0.6 in the five where those were compared, while another choice of orbitals often changes a share by 10 to 60% of itself."}, "notes": ["Our DFT code projects the states on free atoms' orbitals, made orthogonal by Löwdin's method, and our own script averages over energy, so counts and shares are approximate.", "A shell's centre is the mean energy of the middle 80% of its filled states, over all its element's atoms, and its marks are the means around their 10% and 90% points. Its count includes its share of the bonds, so a formally empty shell has one too.", "What a shell has below the lowest energy that is counted, as in the 2s bands of N, O and F, is left out, so its count can be short.", "Energies are from the valence-band top, and states are counted down to −12 eV. A shell may have gaps between its marks, so its centre is a mean and needn't be a level. Weight in a distant band can pull a mark far out, and the centre too.", "The U lowers the filled states of the shell that it acts on and raises the empty ones, so these figures depend on its size.", "The shares of the highest filled and the lowest empty state are means over any states that are degenerate with them. Those within 0.3 eV can differ, since a flatter band nearby can outweigh that state.", "The rest of the states lies in shells that aren't named, such as most elements' outer s, or in no orbital, as between the atoms. Most metals' empty p shells aren't projected on, so their neighbours' counts and shares take in part of that weight.", "The remaining notes are on the crystal's structure and ground state.", "In our tests on oxides, the gap in r²SCAN with a U missed measured ones by 0.5 eV on average, and was about as often too wide as too narrow.", "r²SCAN+U can choose the wrong magnetic order, or give one to a crystal that really has none."], "structure": {"cell": {"a": 8.181}, "sites": [["Li", "8c", 0.5032, 0.5032, 0.5032], ["Mg", "4a", 0.125, 0.125, 0.125], ["Mn", "12d", 0.125, 0.6198, 0.6302], ["O", "8c", 0.366, 0.366, 0.366], ["O", "24e", 0.0988, 0.8741, 0.1073]], "relaxed_in": "r²SCAN+U (U = 1.7 eV on Mn)", "starting_structure": "a calculated one from the Materials Project"}, "values": {"filled_shells": {"Mn 3d": {"electrons_per_atom": 4.8, "centre_eV": -3.54, "lower_mark_eV": -5.6, "upper_mark_eV": -1.0}, "O 2p": {"electrons_per_atom": 5.0, "centre_eV": -2.4, "lower_mark_eV": -4.7, "upper_mark_eV": -0.5}}, "shares_within_0.3_eV_of_the_valence_band_top_percent": {"O 2p": 83, "Mn 3d": 16, "the rest": 2}, "shares_within_0.3_eV_of_the_conduction_band_bottom_percent": {"Mn 3d": 54, "O 2p": 36, "the rest": 10}, "shares_of_the_highest_filled_state_percent": {"O 2p": 79, "Mn 3d": 19, "the rest": 2}, "shares_of_the_lowest_empty_state_percent": {"Mn 3d": 55, "O 2p": 31, "the rest": 14}, "other_spins_edge_below_the_valence_band_top_eV": 0.34, "other_spins_edge_above_the_conduction_band_bottom_eV": 0.52, "top_and_bottom_have_opposite_spins": false}, "ground_state": {"method": "r²SCAN+U", "program": "our DFT code", "energy_above_hull_meV_per_atom": 0, "magnetic_order": "ferromagnetic"}, "run_times": {"this_property": ["Our DFT code, r²SCAN+U single point with density of states (56 atoms, 3×3×3 k-mesh, 7×7×7 k-mesh for the density of states, spin-polarised): 2.7 min on 16 vCPUs (AMD EPYC)."]}}